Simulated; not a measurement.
{"formula": "Li3Hg2Tl", "space_group": "P4/mmm", "property": "plasma frequency and Fermi velocity", "method": {"name": "r²SCAN", "program": "The DFT code and BoltzTraP2 26.3.1", "known_error": "In our tests on 28 metals, its plasma frequencies missed the measured ones by 13% in the median and were mostly too high, most of all in the magnets Fe and FeSn, at 1.7 and 2.6 times the measured."}, "notes": ["BoltzTraP2 interpolated the bands from 1125 irreducible k-points. The sums over the Fermi surface are at 300 K, without spin–orbit coupling. The plasma frequency is Drude's, unscreened. All electrons are taken to have one mean free path λ, which isn't calculated. Correlations that make electrons heavier are left out."], "structure": {"cell": {"a": 3.338, "c": 10.099}, "sites": [["Li", "1a", 0, 0, 0], ["Li", "2g", 0, 0, 0.3186], ["Hg", "2h", 0.5, 0.5, 0.161], ["Tl", "1d", 0.5, 0.5, 0.5]], "relaxed_in": "r²SCAN", "starting_structure": "a calculated one from the Open Quantum Materials Database"}, "values": {"plasma_frequency_eV": 7.75, "rms_fermi_velocity_1e5_m_per_s": 12.1, "resistivity_times_mean_free_path_1e-16_ohm_m2": 10.2, "lowest_plasma_frequency_eV": 6.96, "highest_plasma_frequency_eV": 8.12, "resistivity_times_mean_free_path_along_best_axis_1e-16_ohm_m2": 9.36, "resistivity_times_mean_free_path_along_worst_axis_1e-16_ohm_m2": 12.5}, "ground_state": {"method": "r²SCAN", "program": "dft", "energy_above_hull_meV_per_atom": 0, "magnetic_order": "none"}, "notes_on_the_results": {"notes": ["The plasma frequency is 8.12 eV in the ab plane and 6.96 along c, with a root mean square of 7.75. On their own k-mesh, these sums have 0.30 states per eV and atom at the Fermi level.", "The resistivity times λ is 9.36 × 10⁻¹⁶ Ω m² in the ab plane and 12.5 along c, with a harmonic mean of 10.2."]}, "run_times": {"this_property": ["r²SCAN single point with band energies, 2 runs (6 atoms, 392 k-points): 6 s (bands at 72 k-points) and 8 s (bands at 180 k-points) on 4 vCPUs (AMD EPYC).", "r²SCAN single point with band energies, 5 runs (6 atoms, 392 k-points): from 5 s (bands at 320 k-points) to 11 s (bands at 429 k-points) on 16 vCPUs, summing to 40 s.", "BoltzTraP2, band interpolation and Boltzmann transport, 4 runs (6 atoms, 4 bands): from 7 s (180 irreducible k-points) to 11 s (1,125 irreducible k-points) on 4 vCPUs (AMD EPYC), summing to 33 s.", "Together these used 14 vCPU-minutes."]}}